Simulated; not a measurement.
{"formula": "Cs4AuIBr2", "space_group": "P2/m", "property": "refractive index and optical absorption", "method": {"name": "r²SCAN+rVV10 by independent particles, moved to HSE06's gap, without excitons, local fields, phonons or spin–orbit coupling", "program": "dft", "known_error": "In our tests on 54 crystals with direct gaps over 1.2 eV, it missed the refractive index measured below the gap by 3% on average, while Abbe numbers were about a quarter too high, and absorption near the edge was often only half the measured."}, "notes": ["If p, d or f levels of Au and I form a band edge, spin–orbit coupling mixes them, which can shrink the spread between polarisations.", "The onsets share the error of HSE06's gap. In our tests on 150 semiconductors to which it gave 1 to 4 eV, HSE06 missed the measured gap by 0.3 eV on average, and was up to about 1 eV too narrow in ionic ones.", "Coordinates of k are in the reciprocal axes of the conventional cell.", "The remaining notes are on the crystal's structure and ground state.", "In our tests on compounds of Rh, Ir, Pd, Pt or Au with oxygen or a halogen, the gap in r²SCAN+rVV10 was typically 30 to 50% narrower than HSE06's, which may itself be too wide."], "caution": "Some of these results are doubtful; see the notes after them.", "values": {"refractive_index_at_long_wavelengths": 1.77, "electronic_permittivity": 3.12, "refractive_index_at_589_nm": 1.83, "birefringence_at_long_wavelengths": 0.001, "birefringence_at_589_nm": 0.003, "abbe_number": 17, "onset_of_direct_absorption_at_1_per_μm_eV": 4.01, "onset_above_band_gap_eV": 0.11, "onset_of_direct_absorption_at_10_per_μm_eV": 4.08, "direct_absorption_at_589_nm_per_μm": 0, "efficiency_of_an_ideal_solar_cell_0.5_μm_thick_by_direct_absorption_percent": 0.0}, "structure": {"cell": {"a": 8.965, "b": 5.175, "c": 8.995, "beta": 109.39}, "sites": [["Cs", "2m", 0.2376, 0, 0.738], ["Cs", "2n", 0.2443, 0.5, 0.2561], ["Au", "1a", 0, 0, 0], ["I", "1e", 0.5, 0.5, 0], ["Br", "1f", 0, 0.5, 0.5], ["Br", "1g", 0.5, 0, 0.5]], "relaxed_in": "r²SCAN+rVV10", "starting_structure": "a calculated one from the Alexandria database"}, "ground_state": {"method": "r²SCAN+rVV10", "program": "dft", "energy_above_hull_meV_per_atom": 66, "magnetic_order": "none"}, "notes_on_the_results": {"notes": ["Every transition is moved up by 0.31 eV, which makes the least direct gap 4.01 eV, as in HSE06. The band gap in HSE06 is 3.91 eV, and without phonons nothing is absorbed between the two.", "The transition across r²SCAN+rVV10's least direct gap, at the zone-boundary point k = (0, 0.5, 0.5), is allowed: its Kane energy 2|p|²/m is 1.89 eV, as a mean over polarisations.", "Some polarisation reaches 1 per μm at 4.01 eV, and at 4.12 eV all of them do, a spread of 0.10 eV. The first polarisation lies along b and the last at 30° from c, 90° apart.", "Up to 11 eV, the mean ε₂, smoothed by 0.1 eV, has peaks of 3.6 at 4.7 eV, 2.7 at 5.6 eV and 3.1 at 8.3 eV.", "Spin–orbit coupling, which is left out, narrows the least direct gap by 0.06 eV, and may move the onsets by as much."]}, "run_times": {"this_property": ["HSE06 single point with band energies (8 atoms, 18 k-points, bands at 6 k-points): 14 s on 16 vCPUs (Intel Xeon).", "r²SCAN+rVV10 single point with independent-particle optics (8 atoms, 48 k-points, 107 bands, k·p interpolation between the k-points): 75 s on 4 vCPUs (Intel Xeon).", "r²SCAN+rVV10 single point with independent-particle optics (8 atoms, 48 k-points, 1 k-point for the optics, 29 empty bands): 28 s on 4 vCPUs (Intel Xeon).", "Together these used 11 vCPU-minutes."]}}